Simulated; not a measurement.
{"formula": "TmPdGa2", "space_group": "Cmcm", "property": "surface energy and work function", "of": {"face": "(1 1 0)", "termination": "Tm, with Pd at 0.45 Å beneath it as cut"}, "method": {"name": "r²SCAN on a slab", "program": "our DFT code", "known_error": "In our r²SCAN tests, work functions were 0.2 eV too low on average and up to 0.7 (37 faces of 16 crystals), and five elements' mean surface energies within 21% of measurement; compounds' are untested."}, "notes": ["The surface stress is rough: in our test on one face of a metal, it went from 0.8 to 1.9 N/m with the mesh and the thickness.", "The cut breaks 22.5 Tm–Ga (2.97 to 3.32 Å), 11.2 Pd–Ga (2.64 Å) and 11.2 Tm–Pd (2.88 to 3.03 Å) bonds per nm², for the two new faces together.", "The slab is bare and stoichiometric. A learned potential (PET-OMat) chose its cut and starting positions, from which r²SCAN relaxed it. A reconstruction may have been missed, and no other thickness was tried.", "The remaining notes are on the crystal's structure and ground state.", "Tm is calculated as trivalent, with its 4f electrons held in the core, so their moment and levels are left out. Its PAW file is pslibrary's, regenerated with an added f projector that was set by agreement with VASP."], "structure": {"cell": {"a": 4.36, "b": 9.983, "c": 6.539}, "sites": [["Tm", "4c", 0, 0.0874, 0.25], ["Pd", "4c", 0, 0.7987, 0.25], ["Ga", "8f", 0, 0.3726, 0.0535]], "relaxed_in": "r²SCAN", "starting_structure": "a measured one from the Crystallography Open Database", "slab": {"atoms": 24, "thickness_A": 12.0, "surface_cell": {"a": 5.45, "b": 6.54, "gamma": 90.0}}}, "values": {"surface_energy_J_per_m2": 1.57, "work_function_eV": 3.12, "tensile_surface_stress_averaged_over_directions_N_per_m": 1.1, "outer_atoms_move_out_from_slab_middle_A": {"Tm": -0.28}}, "ground_state": {"method": "r²SCAN", "program": "our DFT code", "energy_above_hull_meV_per_atom": 0, "magnetic_order_without_4f_moments": "none"}, "notes_on_the_results": {"notes": ["Another cut of this face gives 1.59 J/m²."]}, "run_times": {"this_property": ["The learned potential PET-OMat, first guess at the structure, which DFT may not use (8 atoms): 9 s on 4 vCPUs (AMD EPYC).", "The learned potential PET-OMat, screening and relaxations of candidate slabs, 3 runs (at most 112 atoms): from 38 s (1 face) to 2.5 min (13 faces) on 16 vCPUs (AMD EPYC), summing to 4.0 min.", "Our DFT code, r²SCAN relaxation in a fixed cell, 5 runs (cell with vacuum): from 33 s (24 atoms, 54 k-points, 5 steps) to 69 s (24 atoms, 42 k-points, 5 steps) on 16 vCPUs (Intel Xeon), summing to 4.0 min.", "Our DFT code, r²SCAN single point, 8 runs: from 19 s (8 atoms, 1,521 k-points) to 89 s (24 atoms, 117 k-points, cell with vacuum) on 16 vCPUs (Intel Xeon), summing to 7.1 min.", "Together these used 4.0 vCPU-hours.", "These runs were for 5 cuts of its faces together."]}}